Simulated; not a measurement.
{"formula": "ZrNbB4", "space_group": "P6/mmm", "property": "electron–phonon coupling and superconductivity", "method": {"name": "Harmonic phonons and their coupling to the electrons by linear response in r²SCAN, without spin–orbit coupling, and then the isotropic Eliashberg equations, with an assumed μ* of 0.13, the conventional value (arXiv:cond-mat/9604124), which we take at the phonons' root mean square energy", "program": "dft", "known_error": "In our tests on 39 superconductors it gave 0.3 to 5.5 times the measured transition temperature, and typically 1.3 times, on 20 its λ was typically 1.5 times the value inferred from experiment, and a few metals that hardly superconduct, or don't, got transitions of up to 12 K."}, "notes": ["The mesh of phonons stands for a supercell 13 Å wide. The electrons' smearing of 0.4 eV, with which the phonons were calculated, can hide a weak charge-density wave. For the sums over the Fermi surface, the phonons and their coupling were interpolated onto a much denser mesh.", "A transition temperature of zero means that none was found down to 0.1 K.", "Our own script gets the gap at 0 K, which is Δ and not 2Δ, from the isotropic transition by Mitrović's fit, the coherence length from that gap, and the penetration depth from λ and the plasma energy, as means over directions for a crystal without defects."], "caution": "Some of these results are doubtful; see the notes after them.", "values": {"electron_phonon_coupling_lambda": 0.37, "lambda_by_the_element_that_moves": {"Zr": 0.09, "Nb": 0.12, "B": 0.16}, "three_lowest_branches_share_of_lambda_percent": 36, "most_strongly_coupled_share_of_the_zone_that_gives_half_of_lambda_percent": 47, "superconducting_temperature_K": 0.39, "superconducting_temperature_at_other_mu_star_K": {"0.10": 1.1, "0.16": 0}, "superconducting_temperature_anisotropic_K": 0.43, "superconducting_temperature_by_mcmillans_formula_K": 0.46, "superconducting_temperature_by_allen_and_dynes_formula_K": 0.47, "superconducting_gap_meV": 0.059, "london_penetration_depth_nm": 33, "coherence_length_nm": 2300, "sommerfeld_coefficient_with_phonon_enhancement_mJ_per_K2_per_mol_of_formula_units": 4.3, "states_of_both_spins_at_fermi_level_per_eV_per_atom": 0.22, "plasma_energy_eV": 7.0, "root_mean_square_fermi_speed_1e6_m_per_s": 0.9, "coupling_weighted_logarithmic_mean_phonon_energy_meV": 40, "coupling_weighted_root_mean_square_phonon_energy_meV": 53, "lambda_times_mean_square_phonon_energy_meV2": 1000, "phonon_energy_below_which_half_of_lambda_lies_meV": 29, "highest_phonon_energy_meV": 97}, "structure": {"cell": {"a": 3.133, "c": 6.866}, "sites": [["Zr", "1a", 0, 0, 0], ["Nb", "1b", 0, 0, 0.5], ["B", "4h", "1/3", "2/3", 0.2583]], "relaxed_in": "r²SCAN", "starting_structure": "a calculated one from the Materials Project"}, "ground_state": {"method": "r²SCAN", "program": "dft", "energy_above_hull_meV_per_atom": 0, "magnetic_order": "none"}, "notes_on_the_results": {"notes": ["The anisotropic transition temperature is from equations that let the gap vary over the Fermi surface, and follow the density of states away from the Fermi level. At a quarter of that temperature, the middle 90% of the states at the Fermi level have gaps of 0.044 to 0.076 meV, a spread of 50% of their mean. With a transition under 1 K, that spread is unsure, and isn't among the values.", "With an eighth of the points on the mesh for the Fermi surface, λ comes out within 1%, and the transition within 0.1 K. The full mesh's density of states is within 3% of the converged one. The phonons' own mesh wasn't refined."]}, "run_times": {"this_property": ["r²SCAN single point, 2 runs (6 atoms): 7 s (256 k-points) and 9 s (1,792 k-points) on 4 vCPUs (Intel Xeon).", "r²SCAN relaxation (6 atoms, 864 k-points, 5 steps): 9 s on 4 vCPUs (Intel Xeon).", "r²SCAN DFPT electron–phonon coupling with its ground state, Boltzmann resistivity and Eliashberg equations (6 atoms, 864 k-points, 32-point q-mesh, 10,976-point fine k- and q-mesh): 9.8 min on 16 vCPUs (Intel Xeon).", "Together these used 2.6 vCPU-hours."]}}